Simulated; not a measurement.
{"formula": "Cu3ZnGe", "space_group": "R-3m", "property": "Bader charges", "method": {"name": "r²SCAN, with Bader's analysis of the density", "program": "our DFT code", "known_error": "In our tests on over 100 crystals, our DFT code's and VASP's mean charges of an element differed by 0.01 e in the median, and by about 0.3 e at most, in perchlorates, where our DFT code's match a calculation with all the electrons."}, "notes": ["A Bader charge is not an oxidation state: in a salt it's usually smaller, and in an alloy it also counts how the atoms share the space.", "Our own script averages the atoms' charges, and gives any maximum of the density on a bond between two like atoms of a non-metal or metalloid to those atoms.", "Electrons between the atoms, as in an electride, count as an atom's unless the density has a maximum there."], "structure": {"cell": {"a": 5.106, "c": 18.461}, "sites": [["Cu", "18h", 0.1644, 0.8356, 0.4414], ["Zn", "6c", 0, 0, 0.1142], ["Ge", "6c", 0, 0, 0.3314]], "relaxed_in": "r²SCAN", "starting_structure": "a calculated one from the Alexandria database"}, "values": {"mean_charges_e": {"Cu": -0.08, "Zn": 0.26, "Ge": -0.01}, "mean_basin_volumes_Å3": {"Cu": 12.3, "Zn": 14.3, "Ge": 18.2}}, "ground_state": {"method": "r²SCAN", "program": "our DFT code", "energy_above_hull_meV_per_atom": 76, "magnetic_order": "none"}, "run_times": {"this_property": ["Our DFT code, r²SCAN single point with Bader charges (10 atoms, 700 k-points): 27 s on 4 vCPUs (Intel Xeon)."]}}